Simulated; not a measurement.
{"formula": "CrF5", "space_group": "Pbcm", "property": "relaxed structure and formation energy", "method": {"name": "r²SCAN+U+rVV10 (U = 1 eV on Cr)", "program": "dft", "known_error": "On oxides and halides with a U in our tests, it missed measured formation enthalpies by 0.03 eV per atom and volumes by 2% on average; but in 131 F-rich crystals, r²SCAN+rVV10, mostly without a U, made every volume smaller than the measured one, by 6% on average. Its competing phases and elements may have used any of our builds. Put on one zero, their energies agreed within 0.13 meV per atom in nine of ten, but about one magnetic run in fifty ended in another state."}, "notes": ["The hull is built from a list of measured and predicted phases of these elements, in the same method. Most of those were relaxed by a learned potential and then loosely by DFT, which in a few left the potential's cell as it was.", "The energies of the metals with a U, and of O₂, F₂ and Cl₂, each have a shift that is fitted to measured formation enthalpies.", "In our tests on fluorides of Cr and Co, the method favoured the metal's higher valence by about 0.2 eV per metal atom, which bears on the energy above the hull.", "A label such as F1 counts that element's sites, in the structure's order.", "The formation energy is relative to Cr's fitted energy and F₂'s fitted energy.", "In our tests on five chlorides and bromides, the gap in r²SCAN with a U was up to 1.5 eV too narrow. We have tested no fluoride, whose gap may be several eV too narrow.", "r²SCAN+U+rVV10 can choose the wrong magnetic order, or give one to a crystal that really has none."], "caution": "Some of these results are doubtful; see the notes after them.", "structure": {"cell": {"a": 7.477, "b": 7.506, "c": 5.501}, "sites": [["Cr", "4d", 0.2409, 0.0885, 0.25], ["F", "4c", 0.1511, 0.25, 0], ["F", "4d", 0.0245, 0.0216, 0.25], ["F", "4d", 0.4194, 0.2278, 0.25], ["F", "8e", 0.3141, 0.5507, 0.5254]], "relaxed_in": "r²SCAN+U+rVV10 (U = 1 eV on Cr)", "before_relaxation": {"source": "a calculated one from the Materials Project", "space_group": "Pbcm", "cell": {"a": 7.664, "b": 7.531, "c": 5.491}, "sites": [["Cr", "4d", 0.2425, 0.0883, 0.25], ["F", "4c", 0.1553, 0.25, 0], ["F", "4d", 0.0302, 0.0203, 0.25], ["F", "4d", 0.4189, 0.2265, 0.25], ["F", "8e", 0.3137, 0.5509, 0.5231]]}}, "values": {"formation_energy_eV_per_atom": -2.287, "energy_above_hull_meV_per_atom": 0, "band_gap_eV": 1.08, "gap_is_direct": false, "least_direct_gap_eV": 1.09, "density_g_per_cm3": 3.16, "volume_Å3_per_atom": 12.86, "magnetic_order": "antiferromagnetic", "kind_of_order_is_decided_in_this_method": true, "net_moment_μB_per_formula_unit": 0.0, "dimensions_of_bonding": 1, "is_polar": false, "nearest_neighbours_Å": {"Cr–F": 1.69}, "neighbours": {"Cr": "6 F (4 at 1.69 to 1.71 and 2 at 1.95 Å) [CrF₆ octahedron, uneven bonds, angles 82 to 97°]", "F1": "2 Cr at 1.95 Å (140° apart)", "F2": "1 Cr at 1.69 Å", "F3": "1 Cr at 1.70 Å", "F4": "1 Cr at 1.71 Å"}, "shortest_distances_of_other_pairs_Å": {"Cr–Cr": 3.67}, "lowest_mixture_of_other_formulas": [{"formula": "CrF6", "space_group": "R-3", "share_of_atoms": 0.583, "formation_energy_eV_per_atom": -2.011, "structure_is_from": "the Materials Project"}, {"formula": "CrF4", "space_group": "C2/c", "share_of_atoms": 0.417, "formation_energy_eV_per_atom": -2.605, "structure_is_from": "the Materials Project"}], "energy_above_that_mixture_meV_per_atom": -29}, "measured": ["The measured enthalpy of formation is −2.149 ± 0.021 eV per atom, at 298 K, from gas-phase and heterogeneous equilibria, taken here to be of the form with space group Pbcm (assessed by Nikitin et al., Russian Journal of Inorganic Chemistry, 2021).", "A measured enthalpy of formation is usually for about 298 K, and from the elements in their standard states. It includes zero-point motion and the heat that the compound and its elements take up from 0 K, which a calculated formation energy leaves out.", "Measured: formation enthalpy -1244 kJ/mol (give or take 0.021, at 298 K, from gas-phase and heterogeneous equilibria)."], "notes_on_the_results": {"notes": ["DFT reaches this structure both by itself and after a learned potential has taken the relaxation's first steps. No distortion of lower symmetry was looked for, except any that an order of spins or orbitals brings, so the crystal may be unstable against one.", "Through its 6 F, Cr shares corners with 2 Cr (Cr–F–Cr 140°).", "The strongest bonds, judged by their lengths, form chains, and the shortest contact between those is F–F at 2.79 Å.", "Another structure of this formula, one built by analogy with a form of VF₅, in space group P2_12_12_1, lies 9 meV per atom above the crystal.", "The relaxed crystal is itself among the listed phases, one from the Materials Project, and the Materials Project or the COD lists a sample in its space group.", "Occupations of the d shells' natural orbitals, out of 1 for each spin, with U = 1 eV on Cr: Cr, majority 0.96, 0.41, 0.36 × 2, 0.35 and minority 0.36, 0.34, 0.29, 0.28, 0.21.", "The electrons with a U may settle in several states, and this is the lowest that a search found in this cell.", "The band gap is indirect, from a point near k = (0.46, 0.38, 0.5) to the zone-boundary point k = (0, 0, 0.5). The least direct gap lies at a point near k = (0.37, 0.21, 0.5). Here k is in the reciprocal axes of the conventional cell."]}, "run_times": {"relaxation_and_ground_state": ["r²SCAN+U+rVV10 single point, 5 runs (24 atoms): from 14 s (72 k-points, light settings) to 25 s (24 k-points, spin-polarised) on 4 vCPUs (AMD EPYC), summing to 1.7 min.", "r²SCAN+U+rVV10 single point, 20 runs (spin-polarised): from 8 s (24 atoms, 45 k-points) to 25 s (48 atoms, 32 k-points, light settings) on 16 vCPUs (AMD EPYC), summing to 5.5 min.", "r²SCAN+U+rVV10 search for the lowest filling of the orbitals, 3 runs (24 atoms, 12 k-points, spin-polarised, light settings): 31 s to 6.6 min each on 4 vCPUs, summing to 13 min.", "r²SCAN+U+rVV10 relaxation, 6 runs (24 atoms, spin-polarised): from 17 s (72 k-points, 2 steps) to 38 s (128 k-points, 3 steps) on 16 vCPUs (AMD EPYC), summing to 2.5 min.", "r²SCAN+U+rVV10 single point with band energies, 2 runs (24 atoms, 128 k-points, spin-polarised): 32 s (bands at 31 k-points) and 46 s (bands at 55 k-points) on 16 vCPUs (AMD EPYC).", "Together these used 3.5 vCPU-hours."]}}